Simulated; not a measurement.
{"formula": "Hf2TaTe6", "space_group": "C2/m", "property": "electric field gradients and quadrupole couplings", "method": {"name": "r²SCAN+rVV10", "program": "dft", "known_error": "In our tests on 74 crystals, 83 quadrupole couplings of various elements lay typically 10% from the measured ones, and within 25% four times in five, though small ones can be far off."}, "notes": ["The gradients are for atoms at rest. Vzz is the tensor's principal value of largest size. A coupling is the size of eQVzz/h, for the isotope's tabulated quadrupole moment Q (Stone, IAEA, INDC(NDS)-0833, 2021). A site's number counts its element's sites in the structure's order.", "Spin–orbit coupling is left out, which can move the gradients at and beside Hf, Ta and Te. In our tests it moved some heavy elements' by next to nothing, and Bi's in Bi₂Se₃ by over half."], "caution": "Some of these results are doubtful; see the notes after them.", "values": {"sites": {"Hf": {"Vzz_1e21_V_per_m2": -13.1, "asymmetry": 0.18, "Vzz_axis": "at 52° to its shortest bond (to Te)", "isotope": "177Hf", "quadrupole_coupling_size_MHz": 1064, "highest_NQR_line_MHz": 227}, "Ta": {"Vzz_1e21_V_per_m2": -17.2, "asymmetry": 0.41, "isotope": "181Ta", "quadrupole_coupling_size_MHz": 1317, "highest_NQR_line_MHz": 277}, "Te1": {"Vzz_1e21_V_per_m2": -6.34, "asymmetry": 0.76}, "Te2": {"Vzz_1e21_V_per_m2": -4.54, "asymmetry": 0.67}, "Te3": {"Vzz_1e21_V_per_m2": -8.78, "asymmetry": 0.88}}}, "structure": {"cell": {"a": 17.841, "b": 3.862, "c": 8.313, "beta": 108.79}, "sites": [["Hf", "4i", 0.3346, 0, 0.6693], ["Ta", "2a", 0, 0, 0], ["Te", "4i", 0.1653, 0, 0.0761], ["Te", "4i", 0.1647, 0, 0.5855], ["Te", "4i", 0.4968, 0, 0.2446]], "relaxed_in": "r²SCAN+rVV10", "starting_structure": "a calculated one from the Alexandria database"}, "ground_state": {"method": "r²SCAN+rVV10", "program": "dft", "energy_above_hull_meV_per_atom": 45, "magnetic_order": "none"}, "notes_on_the_results": {"notes": ["At Ta, Te1, Te2 and Te3, a coarser mesh of k-points may change the gradient by up to a quarter, or by 0.04 × 10²¹ V/m² where it is small.", "Where the asymmetry is near 1, Vzz's sign and axis say little."]}, "run_times": {"this_property": ["r²SCAN+rVV10 single point with electric field gradients, 2 runs (9 atoms): 28 s (756 k-points) and 57 s (1,470 k-points) on 16 vCPUs (AMD EPYC)."]}}